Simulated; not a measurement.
{"formula": "C5H10N7NaO2", "space_group": "P-1", "property": "surface energy and band edges", "of": {"face": "(0 1 0)", "termination": "H (out of CH), with CN at 0.84 Å, H at 1.62 Å, half a plane of N at 2.04 Å, C at 2.12 Å, CH at 2.50 Å, H at 2.81 Å, N at 2.89 Å, H at 3.05 Å, C at 3.39 Å, C (out of CH) at 4.04 Å and H at 4.17 Å beneath it as cut"}, "method": {"name": "r²SCAN+rVV10 on a slab, with HSE06 for the band edges that are marked so", "program": "dft", "known_error": "In our tests on ten faces, ionisation energies were on average 0.4 eV off in HSE06 and 0.8 in r²SCAN, and up to 1.1 and 1.7 too low (MgO), and seven faces' affinities 0.3 and 0.4 eV off on average, and up to 0.9 and 1.2; the surface energy is untested."}, "notes": ["Layers, chains or molecules can stay where the learned potential left them, with forces under the limit, so the outer atoms' moves are unsure.", "The cut isn't flat, but goes round some atoms.", "The cut breaks 3.4 Na–N (2.42 Å) bonds per nm², for the two new faces together.", "The slab is bare and stoichiometric. A learned potential (PET-OMat) chose its cut and starting positions, from which r²SCAN+rVV10 relaxed it, with its middle held. A reconstruction may have been missed.", "The remaining notes are on the crystal's structure and ground state.", "The gap in r²SCAN+rVV10 is typically 20 to 30% too narrow, by our tests."], "values": {"surface_energy_J_per_m2": 0.29, "ionisation_energy_eV": 6.68, "electron_affinity_eV": 1.34, "ionisation_energy_hse06_eV": 7.19, "electron_affinity_hse06_eV": 0.83, "gap_at_face_eV": 5.34, "tensile_surface_stress_averaged_over_directions_N_per_m": 0.0, "outer_atoms_move_out_from_slab_middle_A": {"H": 0.04}}, "structure": {"cell": {"a": 6.919, "b": 8.124, "c": 8.423, "alpha": 92.73, "beta": 91.83, "gamma": 106.25}, "sites": [["Na", "2i", 0.1352, 0.0807, 0.1683], ["C", "2i", 0.1984, 0.5624, 0.6797], ["C", "2i", 0.2136, 0.3475, 0.8823], ["C", "2i", 0.25, 0.5137, 0.0864], ["C", "2i", 0.3953, 0.7599, 0.484], ["C", "2i", 0.4031, 0.676, 0.6363], ["O", "2i", 0.108, 0.1899, 0.4185], ["O", "2i", 0.2013, 0.9516, 0.9245], ["N", "2i", 0.2122, 0.5029, 0.8383], ["N", "2i", 0.2363, 0.6122, 0.9685], ["N", "2i", 0.2369, 0.349, 0.0395], ["N", "2i", 0.2374, 0.8051, 0.4249], ["N", "2i", 0.3004, 0.8854, 0.2929], ["N", "2i", 0.4477, 0.1908, 0.6083], ["N", "2i", 0.4881, 0.8877, 0.2735], ["H", "2i", -0.0154, 0.1799, 0.4772], ["H", "2i", 0.0851, 0.6326, 0.6789], ["H", "2i", 0.1466, 0.4491, 0.5979], ["H", "2i", 0.2094, 0.1768, 0.4972], ["H", "2i", 0.2009, 0.2409, 0.7975], ["H", "2i", 0.2182, 0.8393, 0.9482], ["H", "2i", 0.2679, 0.5618, 0.2092], ["H", "2i", 0.32, 1.0073, 0.8649], ["H", "2i", 0.4585, 0.776, 0.7319], ["H", "2i", 0.5122, 0.6014, 0.63]], "relaxed_in": "r²SCAN+rVV10", "starting_structure": "a measured one from the Crystallography Open Database", "slab": {"atoms": 150, "thickness_A": 23.4, "surface_cell": {"a": 6.92, "b": 8.42, "gamma": 88.2}}}, "ground_state": {"method": "r²SCAN+rVV10", "program": "dft", "energy_above_hull_meV_per_atom": 188, "magnetic_order": "none"}, "notes_on_the_results": {"notes": ["Another cut of this face gives 0.33 J/m².", "The remaining notes are on the crystal's structure and ground state.", "Its volume ends 5% smaller than in the measured structure from which it began. The calculation leaves out thermal and zero-point expansion."]}, "run_times": {"this_property": ["The learned potential PET-OMat, first guess at the structure, which DFT may not use (50 atoms): 22 s on 4 vCPUs (Intel Xeon).", "The learned potential PET-OMat, screening and relaxations of candidate slabs, 5 runs: from 8 s (at most 128 atoms) to 12 min (at most 200 atoms, 8 faces) on 16 vCPUs, summing to 39 min.", "r²SCAN+rVV10 relaxation in a fixed cell, 12 runs (cell with vacuum): from 37 s (100 atoms, 6 k-points, 11 steps) to 3.7 min (100 atoms, 6 k-points, 18 steps) on 16 vCPUs, summing to 15 min.", "r²SCAN+rVV10 single point, 21 runs: from 7 s (50 atoms, 36 k-points) to 1.7 min (200 atoms, 6 k-points, cell with vacuum) on 16 vCPUs, summing to 10 min.", "r²SCAN+rVV10 single point with band energies, 8 runs: from 6 s (50 atoms, 12 k-points, bands at 1 k-point) to 2.6 min (150 atoms, 9 k-points, bands at 20 k-points, cell with vacuum) on 16 vCPUs, summing to 9.9 min.", "HSE06 single point with band energies (50 atoms, 12 k-points, bands at 4 k-points): 19 s on 16 vCPUs (Intel Xeon).", "HSE06 single point, 6 runs (4 k-points, cell with vacuum): from 58 s (100 atoms) to 4.2 min (150 atoms) on 16 vCPUs, summing to 11 min.", "Together these used 23 vCPU-hours.", "These runs were for 6 cuts of its faces together."]}}